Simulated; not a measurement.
{"series": "Core levels after a step on bare Ir(111): TiL₄ dissociates at its bond to L", "what_changes": "the ligand L", "about": "These values are gathered from the members' own records, and the series may have further members that aren't given here. A pair of members is compared in the methods that have both. The methods disagree on it if two put it in opposite orders, each by more than any stated margin, and it's otherwise too close to tell if one is within that margin. Signs are counted likewise. A percentage is null where the mean size is within the margin. Agreement between methods doesn't show that they're right.", "quantities": [{"quantity": "Ti 2p3/2 binding energy from the Fermi level, in eV", "methods_and_checks": ["Plane-wave PAW DFT in VASP 6.6.1, as the difference of total energies with and without a core hole, corrected on a surface for the hole's periodic images. Each functional takes the same structure, which r²SCAN+rVV10 in our DFT code relaxed, mostly from a learned potential's proposal. Each element's binding energies are tied to one measured line, so the functionals' agreement on their size shows little, and it's their changes between members that test them. The runs have a frozen core, and on our test molecules r²SCAN's 2p shifts of Al, Si, P and S were on average 6 to 7% larger than all-electron PySCF's, by up to 0.6 eV, and some metals' were off by as large a share or more. A small shift whose initial- and final-state parts nearly cancel can be off by a larger one. A member with unlike atoms of an element gives the sort that its note names. Unless the quantity names an element, that atom can be of another element from one member to the next, as the one that binds comes first. Outside metals each face has its own zero, its vacuum level, so a change of binding energy between faces includes that of their potentials, and spectra wouldn't show it as it stands. Members can differ in their site and coverage, and their own records have the known errors."], "members": [{"member": "Cl", "note": "2p3/2 of Ti in Cl3Ti, bonded to 3 Cl, and to 3 Ir of the surface; its own record has a doubt; its sort is unchecked against measurements. The runs have no spin, and for such a Ti cases with and without spin compare poorly.", "RPBE": 455.09, "PBEsol": 455.06}, {"member": "NMe₂", "note": "2p3/2 of Ti in C6H18N3Ti, bonded to 3 N, and to 3 Ir of the surface; its own record has a doubt; its sort is unchecked against measurements. The runs have no spin, and for such a Ti cases with and without spin compare poorly.", "RPBE": 454.75, "PBEsol": 454.7}]}, {"quantity": "shift from the substrate's own line, of a surface atom that the species has changed, in eV", "methods_and_checks": ["Plane-wave PAW DFT in VASP 6.6.1, as the difference of total energies with and without a core hole, corrected on a surface for the hole's periodic images. Each functional takes the same structure, which r²SCAN+rVV10 in our DFT code relaxed, mostly from a learned potential's proposal. Each element's binding energies are tied to one measured line, so the functionals' agreement on their size shows little, and it's their changes between members that test them. The runs have a frozen core, and on our test molecules r²SCAN's 2p shifts of Al, Si, P and S were on average 6 to 7% larger than all-electron PySCF's, by up to 0.6 eV, and some metals' were off by as large a share or more. A small shift whose initial- and final-state parts nearly cancel can be off by a larger one. A member with unlike atoms of an element gives the sort that its note names. Unless the quantity names an element, that atom can be of another element from one member to the next, as the one that binds comes first. Outside metals each face has its own zero, its vacuum level, so a change of binding energy between faces includes that of their potentials, and spectra wouldn't show it as it stands. Members can differ in their site and coverage, and their own records have the known errors."], "members": [{"member": "Cl", "note": "4f7/2 of surface Ir bonded to 9 Ir, and to Ti of the species; its sort is unchecked against measurements", "r²SCAN": -0.25, "RPBE": -0.26, "PBEsol": -0.27}, {"member": "NMe₂", "note": "4f7/2 of surface Ir bonded to 9 Ir, and to N of the species; its sort is unchecked against measurements", "r²SCAN": -0.28, "RPBE": -0.28, "PBEsol": -0.26}], "agreement": {"margin": 0.1, "all methods": {"on_each_member's_sign": {"agree": 2, "disagree": 0}, "on_each_pair's_order": {"agree": 0, "disagree": 0, "too_close_to_tell": 1}}, "RPBE against r²SCAN": {"on_each_member's_sign": {"agree": 2, "disagree": 0}, "on_each_pair's_order": {"agree": 0, "disagree": 0, "too_close_to_tell": 1}, "mean_difference": -0.005, "mean_absolute_difference_as_percent_of_the_mean_size": 1.9, "mean_absolute_difference_in_changes_between_members_as_percent_of_their_mean_size": null}, "PBEsol against r²SCAN": {"on_each_member's_sign": {"agree": 2, "disagree": 0}, "on_each_pair's_order": {"agree": 0, "disagree": 0, "too_close_to_tell": 1}, "mean_difference": 0.0, "mean_absolute_difference_as_percent_of_the_mean_size": 7.5, "mean_absolute_difference_in_changes_between_members_as_percent_of_their_mean_size": null}}}]}